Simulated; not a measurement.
{"formula": "NbPd9Cu2", "space_group": "P4/mmm", "property": "plasma frequency and Fermi velocity", "method": {"name": "r²SCAN", "program": "The DFT code and BoltzTraP2 26.3.1", "known_error": "In our tests on 28 metals, its plasma frequencies missed the measured ones by 13% in the median and were mostly too high, most of all in the magnets Fe and FeSn, at 1.7 and 2.6 times the measured."}, "notes": ["BoltzTraP2 interpolated the bands from 5066 irreducible k-points. The sums over the Fermi surface are at 300 K, without spin–orbit coupling. The plasma frequency is Drude's, unscreened. All electrons are taken to have one mean free path λ, which isn't calculated. Correlations that make electrons heavier are left out."], "structure": {"cell": {"a": 3.899, "c": 11.508}, "sites": [["Nb", "1a", 0, 0, 0], ["Pd", "1c", 0.5, 0.5, 0], ["Pd", "2e", 0, 0.5, 0.5], ["Pd", "2h", 0.5, 0.5, 0.3336], ["Pd", "4i", 0, 0.5, 0.1675], ["Cu", "2g", 0, 0, 0.3396]], "relaxed_in": "r²SCAN", "starting_structure": "a calculated one from the Alexandria database"}, "values": {"plasma_frequency_eV": 3.34, "rms_fermi_velocity_1e5_m_per_s": 2.57, "resistivity_times_mean_free_path_1e-16_ohm_m2": 13.9, "lowest_plasma_frequency_eV": 3.17, "highest_plasma_frequency_eV": 3.42, "resistivity_times_mean_free_path_along_best_axis_1e-16_ohm_m2": 12.9, "resistivity_times_mean_free_path_along_worst_axis_1e-16_ohm_m2": 14.5}, "ground_state": {"method": "r²SCAN", "program": "dft", "energy_above_hull_meV_per_atom": 47, "magnetic_order": "none"}, "notes_on_the_results": {"notes": ["The plasma frequency is 3.42 eV in the ab plane and 3.17 along c, with a root mean square of 3.34. On their own k-mesh, these sums have 0.94 states per eV and atom at the Fermi level.", "The resistivity times λ is 14.5 × 10⁻¹⁶ Ω m² in the ab plane and 12.9 along c, with a harmonic mean of 13.9."]}, "run_times": {"this_property": ["r²SCAN single point with band energies (12 atoms, 256 k-points, bands at 56 k-points): 32 s on 4 vCPUs (Intel Xeon).", "r²SCAN single point with band energies, 19 runs (12 atoms, 256 k-points): from 15 s (bands at 300 k-points) to 49 s (bands at 724 k-points) on 16 vCPUs (Intel Xeon), summing to 9.4 min.", "BoltzTraP2, band interpolation and Boltzmann transport, 5 runs (12 atoms, 10 bands): from 5 s (56 irreducible k-points) to 26 s (1,836 irreducible k-points) on 4 vCPUs (Intel Xeon), summing to 50 s.", "BoltzTraP2, band interpolation and Boltzmann transport (12 atoms, 10 bands, 5,066 irreducible k-points): 2.6 min on 32 vCPUs (AMD EPYC).", "Together these used 4.0 vCPU-hours."]}}